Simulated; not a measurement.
{"formula": "Ag3BO3", "space_group": "P6_3/mmc", "property": "orbital make-up of the electronic states", "method": {"name": "r²SCAN+rVV10, with Löwdin's projections of the states", "program": "our DFT code", "known_error": "In our tests on 61 crystals, our DFT code and VASP agreed within 0.05 eV on a centre and 1 point on a share nine times in ten, but another choice of orbitals often changes a share by 10 to 60% of itself, and typically moves a centre by 0.1 eV, or by 0.3 for an early metal's d and 0.7 for a metal's p."}, "notes": ["Our DFT code projects the states on free atoms' orbitals, made orthogonal by Löwdin's method, and our own script averages over energy, so counts and shares are approximate.", "A shell's centre is the mean energy of the middle 80% of its filled states, over all its element's atoms, and its marks are the means around their 10% and 90% points. Its count includes its share of the bonds, so a formally empty shell has one too.", "What a shell has below the lowest energy that is counted, as in the 2s bands of N, O and F, is left out, so its count can be short.", "Energies are from the Fermi level, and states are counted down to −12 eV. A shell may have gaps between its marks, so its centre is a mean and needn't be a level. Weight in a distant band can pull a mark far out, and the centre too.", "Densities of states are of both spins, and are converged to about 5%, except beside narrow peaks and in dips. Those at the Fermi level are averaged over about 0.1 eV, so beside a steep edge they take in its tail.", "The rest of the states lies in shells that aren't named, such as most elements' outer s, or in no orbital, as between the atoms. Most metals' empty p shells aren't projected on, so their neighbours' counts and shares take in part of that weight.", "The remaining notes are on the crystal's structure and ground state.", "r²SCAN+rVV10 puts Cu's and Ag's filled d levels too high, so such a compound's gap is typically 0.8 to 1.5 eV too narrow, and can close."], "caution": "The crystal's structure or ground state is in some doubt; see the notes after the results.", "structure": {"cell": {"a": 6.466, "c": 5.252}, "sites": [["Ag", "6h", 0.8248, 0.6496, 0.25], ["B", "2c", "1/3", "2/3", 0.25], ["O", "6h", 0.2108, 0.4216, 0.25]], "relaxed_in": "r²SCAN+rVV10", "starting_structure": "a calculated one from the Alexandria database"}, "values": {"filled_shells": {"Ag 4d": {"electrons_per_atom": 9.8, "centre_eV": -2.71, "lower_mark_eV": -4.4, "upper_mark_eV": -1.3}, "B 2p": {"electrons_per_atom": 1.1, "centre_eV": -5.74, "lower_mark_eV": -6.7, "upper_mark_eV": -2.3}, "O 2p": {"electrons_per_atom": 5.0, "centre_eV": -4.16, "lower_mark_eV": -7.1, "upper_mark_eV": -0.9}}, "states_at_the_fermi_level_per_eV_per_atom": null, "mean_states_per_eV_per_atom_in_ranges_from_the_fermi_level": {"−1.5 to 0 eV": 0.74, "−0.3 to 0 eV": 0.42, "0 to 0.3 eV": 0.02, "0 to 1.5 eV": 0.041}, "shares_at_the_fermi_level_percent": {"O 2p": 52, "Ag 4d": 41, "the rest": 7}, "states_at_the_fermi_level_per_eV_per_atom_of_its_element": null}, "ground_state": {"method": "r²SCAN+rVV10", "program": "our DFT code", "energy_above_hull_meV_per_atom": 93, "magnetic_order": "none"}, "notes_on_the_results": {"notes": ["No value is given for the states at the Fermi level, since the states vary too steeply with energy there for an average to describe them.", "Within 1.5 eV of the Fermi level the density of states, per eV and atom and averaged over about 0.1 eV, is highest (1.57) at −1.25 eV. It stays above half of that from −1.73 to −1.02 eV, which reaches beyond those 1.5 eV. Within 1.5 eV of the Fermi level it is lowest (0.017) at +0.20 eV.", "The remaining notes are on the crystal's structure and ground state.", "The crystal's strongest bonds, judged by their lengths, formed layers before its relaxation, and now form a three-dimensional network.", "Another structure of this formula, a measured one (COD 1509894) in space group R-3c, lies 87 meV per atom below the crystal."]}, "run_times": {"this_property": ["Our DFT code, r²SCAN+rVV10 single point with density of states (14 atoms, 7×7×7 k-mesh, 1,872-point k-mesh for the density of states): 15 s on 16 vCPUs (Intel Xeon)."]}}